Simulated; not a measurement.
{"formula": "CaPd4Ag8", "space_group": "I4/mmm", "property": "plasma frequency and Fermi velocity", "method": {"name": "r²SCAN", "program": "The DFT code and BoltzTraP2 26.3.1", "known_error": "In our tests on 28 metals, its plasma frequencies missed the measured ones by 13% in the median and were mostly too high, most of all in the magnets Fe and FeSn, at 1.7 and 2.6 times the measured."}, "notes": ["BoltzTraP2 interpolated the bands from 1503 irreducible k-points. The sums over the Fermi surface are at 300 K, without spin–orbit coupling. The plasma frequency is Drude's, unscreened. All electrons are taken to have one mean free path λ, which isn't calculated. Correlations that make electrons heavier are left out."], "structure": {"cell": {"a": 9.288, "c": 5.437}, "sites": [["Ca", "2a", 0, 0, 0], ["Pd", "8f", 0.25, 0.25, 0.25], ["Ag", "8i", 0.3472, 0, 0], ["Ag", "8j", 0.2806, 0.5, 0]], "relaxed_in": "r²SCAN", "starting_structure": "a calculated one from the Alexandria database"}, "values": {"plasma_frequency_eV": 5.42, "rms_fermi_velocity_1e5_m_per_s": 8.62, "resistivity_times_mean_free_path_1e-16_ohm_m2": 15.0, "lowest_plasma_frequency_eV": 5.3, "highest_plasma_frequency_eV": 5.48, "resistivity_times_mean_free_path_along_best_axis_1e-16_ohm_m2": 14.9, "resistivity_times_mean_free_path_along_worst_axis_1e-16_ohm_m2": 15.0}, "ground_state": {"method": "r²SCAN", "program": "dft", "energy_above_hull_meV_per_atom": 48, "magnetic_order": "none"}, "notes_on_the_results": {"notes": ["The plasma frequency is 5.48 eV in the ab plane and 5.30 along c, with a root mean square of 5.42. On their own k-mesh, these sums have 0.27 states per eV and atom at the Fermi level.", "The resistivity times λ is 15.0 × 10⁻¹⁶ Ω m² in the ab plane and 14.9 along c, with a harmonic mean of 15.0."]}, "run_times": {"this_property": ["r²SCAN single point with band energies (13 atoms, 180 k-points, bands at 42 k-points): 49 s on 4 vCPUs (Intel Xeon).", "r²SCAN single point with band energies, 10 runs (13 atoms, 180 k-points): from 14 s (bands at 94 k-points) to 61 s (bands at 574 k-points) on 16 vCPUs (Intel Xeon), summing to 6.7 min.", "BoltzTraP2, band interpolation and Boltzmann transport, 5 runs (13 atoms): from 6 s (6 bands, 42 irreducible k-points) to 19 s (7 bands, 1,503 irreducible k-points) on 4 vCPUs (AMD EPYC), summing to 50 s.", "Together these used 1.9 vCPU-hours."]}}